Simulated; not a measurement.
{"formula": "EuAg4Sb2", "space_group": "R-3m", "property": "relaxed structure and formation energy", "method": {"name": "r²SCAN", "program": "dft", "known_error": "On compounds other than oxides and halides in our tests, it missed measured formation enthalpies by 0.06 eV per atom and volumes by 1.6% on average. Its competing phases and elements may have used one too. Put on one zero, their energies agreed within 0.13 meV per atom in nine of ten, but about one magnetic run in fifty ended in another state."}, "notes": ["A learned potential took the relaxation's first steps, and DFT finished it. No distortion of lower symmetry was looked for, except any that an order of spins or orbitals brings, so the crystal may be unstable against one.", "The values with spin–orbit coupling rest on a further run, with no atom moved and the spins started along c. All the others leave it out.", "The hull is built from a list of measured and predicted phases of these elements, in the same method. Most of those were relaxed by a learned potential and then loosely by DFT, which in a few left the potential's cell as it was.", "In our tests the cohesive energies of 22 transition metals missed by 0.4 eV per atom on average, and a compound carries its elements' errors in proportion.", "The states at the Fermi level are averaged over about 0.1 eV.", "A label such as Ag1 counts that element's sites, in the structure's order.", "Our list of phases has no other structure of this formula, so none was compared.", "r²SCAN puts Eu's filled 4f levels too high, which narrows the gap of a compound of divalent Eu or closes it, and its volume can be 5% too small.", "r²SCAN can choose the wrong magnetic order in a metal."], "values": {"formation_energy_eV_per_atom": -0.366, "energy_above_hull_meV_per_atom": 4, "cohesive_energy_eV_per_atom": 3.05, "band_gap_eV": 0.0, "states_at_fermi_level_per_eV_per_atom": 0.24, "unenhanced_sommerfeld_coefficient_mJ_per_K2_per_mol_of_atoms": 0.57, "density_g_per_cm3": 8.62, "volume_Å3_per_atom": 22.75, "magnetic_order": "ferromagnetic", "kind_of_order_is_decided_in_this_method": true, "net_moment_μB_per_formula_unit": 6.94, "formation_energy_with_spin_orbit_eV_per_atom": -0.366, "band_gap_with_spin_orbit_eV": 0.0, "states_at_fermi_level_with_spin_orbit_per_eV_per_atom": 0.29, "dimensions_of_bonding": 3, "is_polar": false, "nearest_neighbours_Å": {"Ag–Sb": 2.8, "Eu–Sb": 3.3}, "neighbours": {"Eu": "6 Sb at 3.30 Å and 8 Ag (2 at 3.56 and 6 at 3.71 Å)", "Ag1": "4 Sb (1 at 2.84 and 3 at 3.22 Å), 6 Ag (3 at 2.92 and 3 at 2.95 Å) and 1 Eu at 3.56 Å [3 more Ag at 3.49 Å]", "Ag2": "3 Sb at 2.80 Å, 7 Ag (3 at 2.92, 1 at 3.22 and 3 at 3.49 Å) and 3 Eu at 3.71 Å", "Sb": "7 Ag (3 at 2.80, 1 at 2.84 and 3 at 3.22 Å) and 3 Eu at 3.30 Å"}, "lowest_mixture_of_other_formulas": [{"formula": "EuAgSb2", "space_group": "P4/nmm", "share_of_atoms": 0.571, "formation_energy_eV_per_atom": -0.648, "structure_is_by_analogy": true}, {"formula": "Ag", "share_of_atoms": 0.429}], "energy_above_that_mixture_meV_per_atom": 4}, "measured": ["Measured at 295 K: a = 4.724 Å and c = 24.689 Å (Stoyko et al., Journal of Solid State Chemistry, 2012; COD 1562971). The relaxed volume is 0.1% larger. In the measured cell, the relaxed fractional coordinates put every atom within 0.06 Å of its measured place.", "The measured magnetic order is antiferromagnetic, at 2 K, by magnetisation and heat capacity, on a single crystal (Malick et al., arXiv:2406.18252, 2024).", "The measured Néel temperature is about 10.5 K, from magnetisation, resistivity and heat capacity, on a single crystal (Malick et al., arXiv:2406.18252, 2024).", "The measured effective moment of the f ion is 7.86 μB, along c, fitted from 20 to 300 K, from a Curie–Weiss fit, on a single crystal (Malick et al., arXiv:2406.18252, 2024).", "The measured effective moment of the f ion is 7.91 μB, in the basal plane, fitted from 20 to 300 K, from a Curie–Weiss fit, on a single crystal (Malick et al., arXiv:2406.18252, 2024).", "A real order can be non-collinear, or repeat over a longer distance than any of the few arrangements that are calculated.", "Measured: saturation moment per atom 0.9857 μB (trigonal CaCu4P2-type, single crystal, in a saturating field, 2 K, VSM magnetisation).", "Measured: volume 22.72 Å³/atom (295 K, diffraction)."], "structure": {"cell": {"a": 4.72, "c": 24.763}, "sites": [["Eu", "3a", 0, 0, 0], ["Ag", "6c", 0, 0, 0.1439], ["Ag", "6c", 0, 0, 0.435], ["Sb", "6c", 0, 0, 0.2585]], "relaxed_in": "r²SCAN", "before_relaxation": {"source": "a measured one from the Crystallography Open Database", "space_group": "R-3m", "cell": {"a": 4.724, "c": 24.689}, "sites": [["Eu", "3a", 0, 0, 0], ["Ag", "6c", 0, 0, 0.142], ["Ag", "6c", 0, 0, 0.4341], ["Sb", "6c", 0, 0, 0.2563]]}}, "notes_on_the_results": {"notes": ["The formation energy is relative to distorted bcc Eu (antiferromagnetic in r²SCAN), fcc Ag and rhombohedral Sb.", "The relaxed crystal is itself among the listed phases, one from the Materials Project, and the Materials Project or the COD lists a sample in its space group.", "Its electrons could fill whole bands, but these overlap the next by at least 1.06 eV."]}, "run_times": {"relaxation_and_ground_state": ["r²SCAN single point, 4 runs (7 atoms, spin-polarised): from 12 s (64 k-points) to 29 s (578 k-points) on 4 vCPUs (AMD EPYC), summing to 74 s.", "r²SCAN single point, 5 runs (spin-polarised): from 11 s (14 atoms, 169 k-points, light settings) to 29 s (14 atoms, 392 k-points) on 16 vCPUs (AMD EPYC), summing to 99 s.", "r²SCAN relaxation (7 atoms, 256 k-points, spin-polarised, 4 steps): 11 s on 16 vCPUs (AMD EPYC).", "r²SCAN single point with band energies (7 atoms, 784 k-points, bands at 154 k-points, spin-polarised): 17 s on 16 vCPUs (AMD EPYC).", "r²SCAN single point with density of states (7 atoms, 108 k-points, 864-point k-mesh for the density of states, spin-polarised): 12 s on 16 vCPUs (AMD EPYC).", "r²SCAN+SOC single point with density of states (7 atoms, 108 k-points, 864-point k-mesh for the density of states): 53 s on 16 vCPUs (AMD EPYC).", "Together these used 56 vCPU-minutes."]}}